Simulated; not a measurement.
{"formula": "Mg2HgCdS4", "space_group": "I-42m", "property": "point defect", "of": {"defect": "Li on Hg's site"}, "method": {"name": "DD-RSH-CAM supercell at one k-point, with the atoms held where r²SCAN left them after a search in PBEsol, and corrected for its size", "program": "VASP 6.6.1, with our DFT code for the band gap and the permittivities, and pydefect 0.10.1 for the correction", "known_error": "Four deep acceptors' levels were 0.4 to 1.2 eV deeper than measured."}, "notes": ["Charges from +1 to −1 were calculated, in a supercell of 48 atoms whose images lie 10.8 Å apart. There, at one mean-value k-point, away from Γ, VASP relaxed ten defect structures with PBEsol, and then, with r²SCAN, the best at each charge that the defect held. A relaxation stops, often at its first step in the second functional, once it is predicted to gain under 4 meV more in the first or 8 meV in the second, and that gain is counted. One that runs out of steps may have up to 50 meV left. The size correction (after Kumagai and Oba) uses a static permittivity of 8.8 to 9.6 by axis.", "VASP then ran DD-RSH-CAM on three of the defect's structures and on the perfect cell, with the atoms held. Those are the states that were stable in r²SCAN or might become so, and the hybrid hasn't tested any other charge. The valence-band top is the perfect cell's highest level, moved by r²SCAN's step from its k-point to the true top, and the gap of 3.3 eV is DD-RSH-CAM's by our DFT code. These values leave out spin–orbit coupling, which hardly changes the ground state's gap. DD-RSH-CAM's share of exact exchange falls from 100% at short range to 20% at long range, which is the inverse of the crystal's electronic permittivity, and is half way between at 0.4 Å.", "This Li has no valence electron left to give once the defect's charge is −1, so at +1 the further holes are on the host's atoms. Only the nearest neighbours are listed, so longer bonds may be left out.", "The remaining notes are on the crystal's structure and ground state.", "The gap in r²SCAN is typically 20 to 30% too narrow, by our tests."], "caution": "Some of these results are doubtful; see the notes after them.", "values": {"host_band_gap_eV": 3.28, "stable_charges": [1, -1], "transition_levels": [{"charges": "+1/-1", "above_valence_band_eV": 1.02, "below_conduction_band_eV": 2.25}]}, "structure": {"cell": {"a": 5.799, "c": 11.475}, "sites": [["Mg", "4d", 0, 0.5, 0.25], ["Hg", "2a", 0, 0, 0], ["Cd", "2b", 0, 0, 0.5], ["S", "8i", 0.2479, 0.2479, 0.3673]], "relaxed_in": "r²SCAN", "starting_structure": "a calculated one from the Alexandria database"}, "ground_state": {"method": "r²SCAN", "program": "our DFT code", "energy_above_hull_meV_per_atom": 27, "magnetic_order": "none"}, "notes_on_the_results": {"notes": ["As the Fermi level rises through the gap, the defect's charge goes from +1 to −1. (+1/−1) lies 1.02 eV above the valence-band top and 2.25 eV below the conduction-band bottom. It takes more than one electron at once (negative U), and there the charge 0 lies 0.38 eV higher.", "Counting from the valence-band top, the study from r²SCAN's energies, in HSE06's gap of 2.6 eV, has (+1/0) unsettled at 0.28 eV; (0/−1) at 0.60 eV. That puts (0/−1) 1.99 eV below HSE06's conduction-band bottom. That study's energy at a charge of 0 isn't plain r²SCAN's, whose self-interaction tends to spread a carrier. The trapped hole's energy is taken from its orbital, as calculated in the same structure without that carrier.", "At a charge of −1, it has 4 S at 2.48 Å, where Hg had 4 S at 2.57 Å. At a charge of +1, it has 4 S at 2.34 to 2.47 Å, where Hg had 4 S at 2.57 Å, and lies 0.5 Å off the site, and 2 S atoms have moved 1.0 to 1.1 Å off their sites, and two S have formed a bond of 2.12 Å.", "With self-interaction taken out, the study in r²SCAN traps a hole 0.60 eV from the valence-band top, at a charge of 0. Methods can differ by half an eV or more on such a carrier, even on one structure."]}, "run_times": {"this_property": ["Our DFT code, r²SCAN DFPT permittivity and Born charges with their ground state (8 atoms, 75 k-points, further k-points of its own for the field's response): 40 s on 4 vCPUs (AMD EPYC).", "Our DFT code, RPA@r²SCAN dielectric matrix at one q-point with its ground state (8 atoms, 4 k-points, 805 empty bands, 150 eV screening cutoff): 18 s on 16 vCPUs (AMD EPYC).", "Our DFT code, DD-RSH-CAM single point (8 atoms, 75 k-points): 39 s on 16 vCPUs (AMD EPYC).", "Our DFT code, DD-RSH-CAM's screened stand-in single point with band energies (8 atoms, 75 k-points, bands at 1 k-point): 50 s on 16 vCPUs (AMD EPYC).", "Our DFT code, r²SCAN single point (8 atoms, 75 k-points): 7 s on 4 vCPUs (AMD EPYC).", "Our DFT code, HSE06 single point with band energies (8 atoms, 75 k-points, bands at 1 k-point): 42 s on 16 vCPUs (AMD EPYC).", "Our DFT code, r²SCAN single point with band energies (8 atoms, 5×5×5 k-mesh, bands at 4 k-points): 7 s on 4 vCPUs (AMD EPYC).", "Our DFT code, r²SCAN DFPT Γ-point phonons, permittivity and Born charges with their ground state (8 atoms, 75 k-points, further k-points of its own for the field's response): 22 s on 16 vCPUs (AMD EPYC).", "pydefect, finite-size charge corrections, 15 runs: 2 to 4 s each on 4 vCPUs (AMD EPYC), summing to 55 s.", "Its runs, timed or not, include those on the perfect crystal, and the semilocal search for the defect's structures."]}}